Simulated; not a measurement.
{"formula": "Na6ZnS4", "space_group": "P6_3mc", "property": "spin–orbit splittings at the band edges", "method": {"name": "r²SCAN with spin–orbit coupling", "program": "dft", "known_error": "In our tests on 11 semiconductors with no atom heavier than tellurium, r²SCAN's split-off energies were typically 5% under the measured ones (in Carrier and Wei, arXiv:cond-mat/0403409), while its gaps are usually too narrow, and its spin splittings have had only one test against measurement (Sakano et al., arXiv:1205.3005)."}, "notes": ["The bands, and so the gap, were made self-consistent with spin–orbit coupling, with no atom moved.", "The remaining notes are on the crystal's structure and ground state.", "The gap in r²SCAN is typically 20 to 30% too narrow, by our tests."], "values": {"r²SCAN_gap_without_the_coupling_eV": 2.75, "r²SCAN_gap_with_the_coupling_eV": 2.75, "valence_top_at": "Γ", "conduction_bottom_at": "Γ", "valence_spin_splitting_meV": 0, "valence_spin_splitting_coefficient_α_eV_Å": "under 0.05", "conduction_spin_splitting_meV": 0, "conduction_spin_splitting_coefficient_α_eV_Å": "under 0.05"}, "measured": ["Measured: band gap 3.47 eV (diffuse reflectance)."], "structure": {"cell": {"a": 8.889, "c": 6.867}, "sites": [["Na", "6c", 0.1475, 0.8525, 0], ["Na", "6c", 0.4699, 0.5301, 0.327], ["Zn", "2b", "1/3", "2/3", 0.7101], ["S", "2b", "1/3", "2/3", 0.0549], ["S", "6c", 0.188, 0.812, 0.6033]], "relaxed_in": "r²SCAN", "starting_structure": "a calculated one from the Materials Project"}, "ground_state": {"method": "r²SCAN", "program": "dft", "energy_above_hull_meV_per_atom": 0, "magnetic_order": "none"}, "notes_on_the_results": {"notes": ["Without the coupling, neither edge is a threefold level that lies clear of the other bands, so no split-off energy is given.", "Spins at the valence edge: the band's two branches lie within 1 meV of each other. Near Γ they have no splitting that is linear in k, or one with a coefficient under 0.05 eV Å. The fit gives about 0.011, which is too small to be resolved here.", "Spins at the conduction edge: the band's two branches lie within 1 meV of each other. Near Γ they have no splitting that is linear in k, or one with a coefficient under 0.05 eV Å."]}, "run_times": {"this_property": ["r²SCAN+SOC single point with band energies (22 atoms, 36 k-points, with a search for the band edges over many further k-points): 70 s on 16 vCPUs (AMD EPYC)."]}}